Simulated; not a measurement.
{"formula": "Ba3Pd2Ga2", "space_group": "Immm", "property": "optical response and colour of a metal", "method": {"name": "r²SCAN", "program": "our DFT code", "known_error": "In our tests on 21 metals, its reflectance near 633 nm missed the measured one by 4 percentage points in the median, but by 19 to 28 in copper, TiN and AuAl₂, and in an earlier test by 38 in VN."}, "notes": ["The spectrum is that of independent particles, without local fields or spin–orbit coupling. The free electrons' damping isn't calculated, but taken as 0.1 eV. The transitions between bands are smeared by 0.1 eV, and their lifetimes, which would smooth peaks and dips, are left out.", "A reflectance is a flat surface's at normal incidence, and the colour is that of its mirror reflection in daylight. They and ε are means over polarisations. The film is free-standing and has that mean ε, and the sunlight is AM1.5G. The sphere is far smaller than the wavelength, and a value for a range is a mean over photon energy.", "The lowest plasmon is taken as the first energy at which ε₁ rises through zero with an ε₂ under 2, or under 5 if that zero is sharp. The strongest peak of energy loss can lie far higher."], "values": {"unscreened_plasma_energy_of_free_electrons_eV": 2.73, "least_unscreened_plasma_energy_over_polarisations_eV": 1.94, "polarisation_of_plasmon_and_onset": "along a", "lowest_plasmon_eV": 7.07, "interband_onset_eV": null, "reflectance_percent": {"450 nm": 50, "550 nm": 54, "633 nm": 56, "650 nm": 56}, "permittivity_at_633_nm": {"ε1": -2.9, "ε2": 16}, "interband_ε2": {"0.5 eV": 45, "0.75 eV": 30, "1 eV": 19, "1.25 eV": 19, "1.5 eV": 21, "2 eV": 15, "3 eV": 6.9, "5 eV": 4.1}, "plasmonic_quality_−ε1/ε2_at_633_nm": 0.18, "colour_CIELAB": {"L*": 78, "a*": -1, "b*": 4, "C*": 4}, "sunlight_absorbed_by_an_opaque_piece_percent": 46, "daylight_through_a_10_nm_film_percent": 33, "width_of_hyperbolic_range_eV": 0.0, "absorption_of_a_small_sphere_in_water_um2_per_um3": {"400 to 700 nm": 26, "700 to 1350 nm": 6.2}, "mean_interband_ε2_from_800_to_2500_nm": 25}, "structure": {"cell": {"a": 4.607, "b": 4.994, "c": 18.27}, "sites": [["Ba", "2a", 0, 0, 0], ["Ba", "4j", 0.5, 0, 0.189], ["Pd", "4j", 0.5, 0, 0.3676], ["Ga", "4i", 0, 0, 0.4311]], "relaxed_in": "r²SCAN", "starting_structure": "a calculated one from the Alexandria database"}, "ground_state": {"method": "r²SCAN", "program": "our DFT code", "energy_above_hull_meV_per_atom": 48, "magnetic_order": "none"}, "repeats": [{"of": "a metal's optical spectrum", "report": ["Where the record gives no value, any figure that this repeat has for it isn't a value either.", "Optical spectrum by independent particles, in VASP with r²SCAN, on the structure that r²SCAN relaxed in our DFT code, without local fields or spin–orbit coupling. It takes from our DFT code what the highest bands add to ε₁. The free electrons' damping isn't calculated, but taken as 0.1 eV. VASP smears the transitions by 0.25 eV, against 0.1 in our DFT code, so more of the lowest ones' absorption can show at 0.5 eV.", "The free electrons' plasma energy is 2.75 eV (3.7 along a, 2.1 along b and 2.1 along c). The plasmon is given for light polarised along a, where the crystal conducts best. With the other transitions, the lowest plasmon lies at 8.57 eV, where that polarisation's ε₁ rises through zero and ε₂, with the free electrons' part, is 1.3.", "The transitions between bands give a mean ε₂ of 45 at 0.5 eV, 22 at 1 eV, 15 at 2 eV, 7.2 at 3 eV and 3.9 at 5 eV. For light polarised along a, their ε₂ is already over 1 at 0.3 eV, the lowest energy that is looked at, so no onset is given. A clear window, in which it stays under 1 just above the plasmon, is looked for only where the plasmon lies under 5 eV.", "At 633 nm (1.96 eV) the mean ε is −2.3 + 16i, so that −ε₁/ε₂ is 0.15, and a flat surface reflects 54%, as a mean over polarisations. By axis, ε is −10 + 11i along a, 2.7 + 10i along b and 0.42 + 25i along c. By axis it reflects 67% along a, 39% along b and 57% along c, a contrast of 28 points.", "It reflects 49% at 450 nm, 53% at 550 nm and 54% at 650 nm. In daylight that is a lightness L* of 78, with a* = −1 (red is positive and green negative) and b* = 4 (yellow is positive and blue negative), for a chroma of 4.", "An opaque piece absorbs 46% of sunlight (AM1.5G), and a free film 10 nm thick, with its ε averaged over directions, would pass 33% of daylight.", "A sphere of it in water, far smaller than the wavelength, has a cross-section for absorption, in μm² for each μm³, of 25 from 400 to 700 nm and 6.3 from 700 to 1350 nm, as means over photon energy. It has no strong, clear peak between 0.5 and 5 eV, but rises to 105 by 5 eV. The sphere's plasmon needs ε₁ near −3.5 and a small ε₂.", "From 800 to 2500 nm the transitions between bands give a mean ε₂ of 25. Within that range their ε₂ is 45 at 0.5 eV, 30 at 0.75 eV, 22 at 1 eV, 19 at 1.25 eV and 20 at 1.5 eV.", "From 0.3 eV, the lowest energy that is looked at, to 2.85 eV, ε₁ is negative for one polarisation and positive for another, and that is the widest of several such stretches. But to count as hyperbolic it has to be larger in size than ε₂ in both, and no such range is 0.05 eV wide. Within that stretch it comes nearest at 2.38 eV, where ε is −5.6 + 6.2i along a, 4.1 + 9.9i along b and −8.7 + 18i along c.", "These values are from the mean of the spectra on several k-meshes, whose plasma energies are 2.7, 2.7 and 2.8 eV."]}], "notes_on_the_results": {"notes": ["The free electrons' plasma energy is 2.73 eV (3.8 along a, 1.9 along b and 2.1 along c). The plasmon is given for light polarised along a, where the crystal conducts best. That polarisation's ε₁ first rises through zero at 3.05 eV, but with an ε₂ of 5.6 that is too damped to count as a plasmon. The lowest zero that is sharp, or has little loss, is the plasmon at 7.07 eV. By axis, the lowest plasmons are: 7.07 eV (a zero at 3.05 eV is too damped) along a, none under 8 eV (a zero at 0.66 eV is too damped) along b and none under 8 eV (a zero at 0.31 eV is too damped) along c.", "For light polarised along a, the ε₂ of the transitions between bands is already over 1 at 0.3 eV, the lowest energy that is looked at, so no onset is given. A clear window, in which it stays under 1 just above the plasmon, is looked for only where the plasmon lies under 5 eV.", "At 633 nm, by axis, ε is −10 + 10i along a, 2.3 + 11i along b and −0.63 + 27i along c. Depending on the polarisation, it reflects 68% along a, 40% along b and 59% along c, a contrast of 28 points.", "The absorption of a small sphere of it in water has no strong, clear peak between 0.5 and 5 eV, but rises to 98 μm² per μm³ by 5 eV. The sphere's plasmon needs ε₁ near −3.5 and a small ε₂.", "From 0.32 eV to 2.75 eV, ε₁ is negative for one polarisation and positive for another, and that is the widest of several such stretches. But to count as hyperbolic it has to be larger in size than ε₂ in both, and no such range is 0.05 eV wide. Within that stretch it comes nearest at 2.44 eV, where ε is −5.1 + 5.3i along a, 5.1 + 9.6i along b and −12 + 16i along c."]}, "run_times": {"this_property": ["Our DFT code, r²SCAN single point with independent-particle optics (7 atoms, 320 k-points, 160-point k-mesh for the optics, 130 bands, k·p interpolation between the k-points): 84 s on 4 vCPUs (AMD EPYC)."]}}